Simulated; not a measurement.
{"film": "amorphous In–Ga–Zn oxide (In:Ga:Zn = 10:1:1)", "defect": "an oxygen vacancy", "method": "Plane-wave PAW DFT in VASP 6.6.1, with the potentials In_d, Ga_d_GW, Zn, O and H, at 450 eV, in a periodic amorphous cell of about 72 metal atoms, made self-consistent at the one k-point (¼, ¼, ¼). Each run begins with a rough one in PBEsol, which in a charged cell gives a BRMIX warning, as it starts from neutral atoms. Every run is a single point at a structure that r²SCAN relaxed in our DFT code, in a cell that a learned potential had quenched. A defect's structure is a minimum from a search about one site. It needn't be the lowest there, nor its charge the stable one. The cell has one defect for about 100 O, and a uniform background cancels any charge. Its O are matched to the perfect film's by the least movement, which also names any vacant site, and a distance from the defect is from the nearest of that site and its H. r²SCAN and LAK are meta-GGAs, and HSE06 is a screened hybrid. A quadrupole coupling, as NMR sees it, is C_Q = eQV_zz/h, where V_zz is the largest principal value in size of the electric field gradient at the nucleus, with the atoms at rest and no spin. η is that tensor's asymmetry, from 0 to 1, and near 1 the sign of C_Q means little. Q is 2.85783 for ²H, −25.58 for ¹⁷O, 772 for ¹¹⁵In, 107 for ⁷¹Ga and 122 for ⁶⁷Zn, in mb (Pyykkö, Mol. Phys. 116, 1328, 2018), the last good to 8%. The cores are frozen, so their polarisation is left out. The atoms described are any H, any hydroxyl's O, the nearest metal to any H on metal and, where electrons are trapped, the nearby metal or pair of metals whose spheres gain most s electrons in r²SCAN. Beside an H, those must also match the metals that hold the electrons in our DFT code. If that leaves no O or no metal, the most changed one is added, which is that within 4 Å whose 1s level the defect moves most, up or down. In, Ga and Zn count as bonded to O within 2.65, 2.35 and 2.5 Å, and to H within 2.45, 2.2 and 2.25, and H to O within 1.3.", "film's_making": "The film is modelled by 7 cubic, periodic and stoichiometric cells of 177 atoms, with no surface and no hydrogen of their own. A learned potential cooled each from a melt, at 30 K/ps from 1,900 to 700 K, at no pressure. Most compositions were cooled more slowly, but those like this one then tend to crystallise. 1 more of this film's cells was dropped for beginning to crystallise. r²SCAN relaxed the cells to zero pressure, though a cube keeps a shear stress of about 1 GPa, and aged them: it put a vacancy (neutral, and +2) or a proton at each O, or a hydride beside each metal atom, relaxed, undid that and relaxed again, and kept any form that was over 0.04 eV lower with no O–O or metal–metal bond. A wider search can still find lower ones. A sputtered or ALD film isn't made so, and its structure may differ.", "known_errors": "Against PySCF's r²SCAN with all electrons in 11 small molecules, the gradients at In, Ga and Zn were on average 10 to 12% too small with the usual potentials, and 2 to 4% with semicore ones, which free the next s and p shells. With either they were about 4% too small at O, and 3% too large at H. In four cells of amorphous InGaZnO₄, semicore potentials raised In's by 10%, Ga's by 9% and Zn's by 4%. No value here is corrected for that. In five defects' cells with the usual potentials, a cutoff of 600 eV or four k-points moved an element's in r²SCAN by under 1% on average. No larger cell was tried, and no second code has repeated a film.", "lab_check": "Against seven measured couplings of Zn, Ga and O in crystalline oxides and hydroxides, r²SCAN's median miss was 20%, which misses our bar of 15%, LAK's 20% and HSE06's 18%. r²SCAN's were 20 to 26% too small at three Ga, 43% at the one Zn, and up to 17% too large at three O. With semicore potentials, which we tried afterwards, its median miss was 18%. We found none at In or H, or in a film.", "series": "Quadrupole couplings: oxygen vacancies in amorphous In–Ga–Zn oxide (In:Ga:Zn = 10:1:1)", "cell": {"name": "cell 5, site 176", "atoms_with_no_defect": "In60 Ga6 Zn6 O105", "side_Å": 13.35, "film's_density_g/cm³": 6.57}, "charge": "0", "metals_about_the_vacant_site_in_the_perfect_film": "In2Ga", "atoms_within_4_Å_of_the_defect_or_described_below,_by_their_numbers_in_this_cell,_xyz_in_Å": "the vacant site: 0.00 0.00 0.00; Ga 63: 0.69 -0.49 -1.24; In 56: -1.52 -0.40 0.39; O 132: 2.24 0.14 -0.35; In 55: 1.43 1.31 1.25; O 134: 0.75 -0.06 2.79; O 90: 0.45 0.52 -2.81; O 162: -1.09 -2.26 1.46; O 154: -0.28 2.45 1.78; O 133: 0.74 -2.16 -2.08; O 94: -2.79 1.52 0.12; In 48: 0.84 -2.13 2.26; O 122: -2.43 -0.04 2.29; In 40: -1.53 3.18 0.08; O 79: 2.52 -2.37 0.85; O 140: -3.40 -1.06 -0.49; O 143: -0.09 3.44 -1.38; O 112: 2.43 2.86 0.30; In 3: -1.10 1.09 3.58", "nuclei": [{"nucleus": "¹⁷O of atom 132", "is": "the most changed O within 4 Å", "neighbours_(and_how_many_O_each_metal_has)": "Ga at 1.89 Å (3 O), In at 2.14 Å (5 O), In at 2.29 Å (5 O), In at 2.29 Å (6 O)", "from_the_defect_Å": 2.27, "in_the_perfect_film": "Ga at 1.85 Å (4 O), In at 2.15 Å (6 O), In at 2.17 Å (5 O), In at 2.31 Å (6 O)", "moved_from_there_Å": 0.34, "in_the_perfect_film_in_r²SCAN": {"C_Q_MHz": -2.85, "η": 0.2}, "C_Q_MHz": {"r²SCAN": 3.1, "LAK": 2.95, "HSE06": 3.18}, "η": {"r²SCAN": 0.56, "LAK": 0.53, "HSE06": 0.58}}, {"nucleus": "¹¹⁵In of atom 56", "is": "a metal with a share of the trapped electrons", "neighbours": "O at 2.14, 2.17, 2.19 and 2.32 Å; nearest metal Ga at 2.75 Å", "from_the_defect_Å": 1.62, "in_the_perfect_film": "O at 2.04, 2.06, 2.12, 2.13 and 2.15 Å; nearest metal In at 3.12 Å", "moved_from_there_Å": 0.44, "s_electrons_gained_in_r²SCAN": 0.12, "in_the_perfect_film_in_r²SCAN": {"C_Q_MHz": 167, "η": 0.25}, "C_Q_MHz": {"r²SCAN": -315, "LAK": -328, "HSE06": -336}, "η": {"r²SCAN": 0.63, "LAK": 0.59, "HSE06": 0.61}}, {"nucleus": "⁷¹Ga of atom 63", "is": "a metal with a share of the trapped electrons", "neighbours": "O at 1.88, 1.89 and 1.89 Å; nearest metal In at 2.75 Å", "from_the_defect_Å": 1.5, "in_the_perfect_film": "O at 1.84, 1.85, 1.85 and 1.89 Å; nearest metal In at 2.91 Å", "moved_from_there_Å": 0.44, "s_electrons_gained_in_r²SCAN": 0.06, "in_the_perfect_film_in_r²SCAN": {"C_Q_MHz": -15.9, "η": 0.13}, "C_Q_MHz": {"r²SCAN": -8.2, "LAK": -8.0, "HSE06": -8.7}, "η": {"r²SCAN": 0.69, "LAK": 0.64, "HSE06": 0.7}}], "other_atoms_within_4_Å": {"columns": "the atom (and its neighbours), its distance from the defect in Å, C_Q in MHz in the perfect film in r²SCAN, the same here in r²SCAN, LAK and HSE06, and η here in r²SCAN", "rows": ["In 55 (5 O, was 6 O) 2.31 208 228 226 243 0.74", "O 134 (In4) 2.89 -2.29 -1.99 -1.92 -2.05 0.88", "O 90 (In2Ga) 2.90 4.97 5.02 4.57 5.34 0.30", "O 162 (In4) 2.90 2.42 -2.55 -2.41 -2.69 0.94", "O 154 (In4) 3.04 -2.12 -1.64 -1.55 -1.72 0.65", "O 133 (In3Ga) 3.09 -3.80 -3.53 -3.30 -3.69 0.39", "O 94 (In4, was In3) 3.18 3.35 2.18 2.04 2.34 0.46", "In 48 (5 O) 3.22 -249 -284 -280 -299 0.24", "O 122 (In4) 3.34 -1.32 0.76 0.80 0.76 0.22", "In 40 (5 O) 3.53 -159 -217 -216 -230 0.60", "O 79 (In3) 3.56 4.73 4.73 4.42 4.94 0.68", "O 140 (In2GaZn) 3.59 3.62 3.54 3.39 3.70 0.56", "O 143 (In3Zn) 3.71 -4.46 -4.47 -4.19 -4.75 0.34", "O 112 (In2Zn) 3.76 4.22 3.94 3.61 4.15 0.08", "In 3 (6 O) 3.90 -199 -169 -168 -179 0.86"]}, "run_times": ["r²SCAN ground state, with core levels and field gradients, in VASP, 2 runs (176 to 177 atoms): 656 to 831 s each on 16 vCPUs (AMD EPYC).", "LAK ground state, with core levels and field gradients, in VASP (176 atoms): 570 s on 16 vCPUs (Intel Xeon).", "HSE06 ground state, with core levels and field gradients, in VASP (176 atoms): 3,042 s on 16 vCPUs (Intel Xeon)."]}